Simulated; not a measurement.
{"formula": "Ag2ZnSiS4", "space_group": "Pmn2_1", "property": "self-trapping of a carrier as a small polaron", "of": {"carrier": "electron"}, "method": {"name": "r²SCAN supercell at one k-point, searched from several distortions in PBEsol, with the carrier's self-interaction avoided by taking its energy from an orbital of the distorted, neutral cell and its forces from a run with a twentieth of it, and corrected for the cell's size", "program": "VASP 6.6.1, with our DFT code for the permittivities, and pydefect 0.10.1 for the correction", "known_error": "In 34 cases in oxides and halides, of which only three were free holes, it agreed with measurement on whether a carrier traps itself."}, "notes": ["A starting distortion around a single atom was calculated for Zn, Ag and Si, and for no other element.", "Only a few of the crystal's bonds and sites were distorted, so a trap elsewhere isn't ruled out.", "The remaining notes are on the crystal's structure and ground state.", "r²SCAN puts Cu's and Ag's filled d levels too high, so such a compound's gap is typically 0.6 to 1.1 eV too narrow, and can close."], "structure": {"cell": {"a": 7.321, "b": 7.045, "c": 6.444}, "sites": [["Ag", "4b", 0.2395, 0.1662, 0], ["Zn", "2a", 0, 0.3614, 0.4809], ["Si", "2a", 0, 0.6637, 0.9849], ["S", "2a", 0, 0.3909, 0.8452], ["S", "2a", 0, 0.6522, 0.3152], ["S", "4b", 0.2387, 0.8196, 0.8904]], "relaxed_in": "r²SCAN", "starting_structure": "a calculated one from the Open Quantum Materials Database"}, "values": {"trapping_energy_eV": 0.0}, "ground_state": {"method": "r²SCAN", "program": "our DFT code", "energy_above_hull_meV_per_atom": 14, "magnetic_order": "none"}, "notes_on_the_results": {"notes": ["The supercell has 48 atoms, and its images lie 9.5 Å apart. In that cell, at one mean-value k-point, away from Γ, VASP relaxed three starting distortions with PBEsol, in which none bound the electron, and then the likeliest of them with r²SCAN. In r²SCAN, at that k-point, the undistorted cell's lowest empty orbital is 51% on S, 27% on Ag, 13% on Zn and 10% on Si, counting only what lies within spheres about the atoms, which would miss much of it if it is s-like.", "No self-trapped electron was found. Held on and around one Si (one with 4 S neighbours), it costs 0.74 eV more than a free electron at the conduction-band bottom, and is on the verge of spreading out. So the trapping energy is given as 0. A large polaron, wider than the cell, isn't ruled out.", "The remaining notes are on the crystal's structure and ground state.", "The crystal lies 14 meV per atom above another structure of this formula, one from the Materials Project in space group Pc."]}, "run_times": {"this_property": ["Our DFT code, r²SCAN single point (16 atoms, 36 k-points): 12 s on 4 vCPUs (AMD EPYC).", "Our DFT code, r²SCAN DFPT Γ-point phonons, permittivity and Born charges with their ground state (16 atoms, 48 k-points, 150-point k-mesh for the density and further k-points of its own for the field's response): 2.2 min on 16 vCPUs (AMD EPYC).", "pydefect, finite-size charge corrections, 2 runs: 2 to 3 s each on 4 vCPUs (AMD EPYC)."]}}